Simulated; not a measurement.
{"formula": "Zr2PdPtSn2", "space_group": "Pm", "property": "spin–orbit splittings at the band edges", "method": {"name": "r²SCAN with spin–orbit coupling", "program": "dft", "known_error": "In our tests on 11 semiconductors with no atom heavier than tellurium, r²SCAN's split-off energies were typically 5% under the measured ones (in Carrier and Wei, arXiv:cond-mat/0403409), while its gaps are usually too narrow, and its spin splittings have had only one test against measurement (Sakano et al., arXiv:1205.3005)."}, "notes": ["The bands, and so the gap, were made self-consistent with spin–orbit coupling, with no atom moved.", "Coordinates of k are in the reciprocal axes of the conventional cell.", "The remaining notes are on the crystal's structure and ground state.", "In an intermetallic compound, boride, carbide or silicide of a transition metal, the gap in r²SCAN can be too wide as well as too narrow."], "values": {"r²SCAN_gap_without_the_coupling_eV": 0.74, "r²SCAN_gap_with_the_coupling_eV": 0.66, "valence_top_at": "Γ", "conduction_bottom_at": "near k = (0.5, 0.48, −0.5)", "valence_spin_splitting_meV": 0, "conduction_spin_splitting_meV": 12, "conduction_spin_splitting_coefficient_α_eV_Å": 0.21}, "structure": {"cell": {"a": 7.8, "b": 4.503, "c": 14.933, "beta": 100.01}, "sites": [["Zr", "1a", 0, 0, 0], ["Zr", "1a", 0.2494, 0, 0.7497], ["Zr", "1a", 0.4988, 0, 0.499], ["Zr", "1a", 0.7494, 0, 0.2496], ["Zr", "1b", 0.2479, 0.5, 0.2491], ["Zr", "1b", 0.4974, 0.5, 0.9989], ["Zr", "1b", 0.7477, 0.5, 0.7491], ["Zr", "1b", 0.9981, 0.5, 0.499], ["Pd", "1a", 0.436, 0, 0.3114], ["Pd", "1a", 0.6859, 0, 0.0619], ["Pd", "1a", 0.936, 0, 0.8119], ["Pd", "1b", 0.9359, 0.5, 0.3116], ["Pt", "1a", 0.1863, 0, 0.562], ["Pt", "1b", 0.1865, 0.5, 0.0621], ["Pt", "1b", 0.4361, 0.5, 0.8116], ["Pt", "1b", 0.6858, 0.5, 0.5619], ["Sn", "1a", 0.1234, 0, 0.3732], ["Sn", "1a", 0.3762, 0, 0.1252], ["Sn", "1a", 0.6262, 0, 0.8753], ["Sn", "1a", 0.8741, 0, 0.6253], ["Sn", "1b", 0.1211, 0.5, 0.8738], ["Sn", "1b", 0.3731, 0.5, 0.624], ["Sn", "1b", 0.6229, 0.5, 0.3729], ["Sn", "1b", 0.8714, 0.5, 0.1246]], "relaxed_in": "r²SCAN", "starting_structure": "a calculated one from the Open Quantum Materials Database"}, "ground_state": {"method": "r²SCAN", "program": "dft", "energy_above_hull_meV_per_atom": 1, "magnetic_order": "none"}, "notes_on_the_results": {"notes": ["Without the coupling, the valence edge at Γ has three levels within 3.2 meV. With it, the second pair of levels there lies under 1 meV lower than the first, and the third 281 meV lower. The closest fit to one threefold level has a split-off energy of 281 meV. That doesn't count as a value, since without the coupling another level lies 314 meV lower, and the coupling here may be strong enough to mingle the two.", "Without the coupling, the conduction edge isn't a threefold level that lies clear of the other bands, so it gets no split-off energy.", "Spins at the valence edge: the band's two branches lie within 1 meV of each other. At Γ the level is fourfold, or nearly, so no one linear coefficient describes it.", "Spins at the conduction edge: the band's two branches lie 12 meV apart. The edge lies 0.029 Å⁻¹ from the zone-boundary point k = (0.5, 0.5, −0.5), where time reversal makes them meet, and 2.0 meV lower than the band there. Near that point they part by 2αk, with a linear coefficient α of 0.21 eV Å roughly across [3 0 1] and next to nothing along it. The spins turn the opposite way to k as k goes round the point, in Dresselhaus's pattern. Their component along any one axis makes up at most 51% of their squared length, with each direction of k weighted by its splitting squared. Rashba's pattern makes up 0% of the spins' squared length, with the same weights."]}, "run_times": {"this_property": ["r²SCAN+SOC single point with band energies (24 atoms, 36 k-points, with a search for the band edges over many further k-points): 4.0 min on 16 vCPUs (AMD EPYC)."]}}